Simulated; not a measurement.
{"series": "recombinative desorption, as the site changes (reaction: CH₃* + H* → CH₄(g); crystal: Si; face: (001)-2×1; cover of the other sites: none; site's atoms: Ge and Ge)", "what_changes": "the site", "about": "These values are gathered from the members' own records, and the series may have further members that aren't given here. A pair of members is compared in the methods that have both. The methods disagree on it if two put it in opposite orders, each by more than any stated margin, and it's otherwise too close to tell if one is within that margin. Signs are counted likewise. A percentage is null where the mean size is within the margin. Agreement between methods doesn't show that they're right.", "quantities": [{"quantity": "the barrier from the lowest earlier minimum on the surface to the saddle, in eV", "methods_and_checks": ["Plane-wave PAW DFT on slabs in the DFT code, with no zero-point terms. A learned potential proposed the structures, r²SCAN+rVV10 converged them, and any other method is a single point on those. This sort of step missed our check against measurements. Against 6 measured barriers to the desorption of H₂ from Si, Ge and diamond, and of HCl and HBr from Ge, with zero-point terms added and the lowest of our mechanisms for each, r²SCAN+rVV10 was off by 0.33 eV on average (15% of their mean size), and too high in 4. On the same structures the error was 0.34 eV (15%) in HSE06-D3(BJ), 0.43 eV (19%) in rev-vdW-DF2, 0.49 eV (21%) in RPBE. Of 8 differences over 0.3 eV between those cases, r²SCAN+rVV10 had the right sign in 8, and was off by 0.63 eV (39%) on average. Most of the references rest on desorption peaks with an assumed prefactor, and are uncertain by about 15%. The largest misses, on diamond, are each for one mechanism. RPBE has no dispersion term, so can put a state that dispersion binds, as it does a large adsorbed molecule, far too high. The methods' agreement is therefore also counted without it."], "members": [{"member": "at facing atoms of two dimer rows (Ge–CH₃ and Ge–H)", "note": "Its own record lists a doubt. In one of its states a bare dimer is flat, and the methods disagree on what that costs.", "r²SCAN+rVV10": 2.21, "HSE06-D3(BJ)": 2.37, "rev-vdW-DF2": 1.97, "RPBE": 2.16}, {"member": "at neighbouring atoms of two dimers in one row (Ge–CH₃ and Ge–H)", "r²SCAN+rVV10": 2.36, "HSE06-D3(BJ)": 2.39, "rev-vdW-DF2": 1.93, "RPBE": 2.01}, {"member": "at the two atoms of one dimer (Ge–CH₃ and Ge–H)", "note": "Its own record lists a doubt.", "r²SCAN+rVV10": 2.23, "HSE06-D3(BJ)": 2.26, "rev-vdW-DF2": 2.01, "RPBE": 2.03}], "agreement": {"margin": 0.03, "all methods but RPBE": {"on_each_member's_sign": {"agree": 3, "disagree": 0}, "on_each_pair's_order": {"agree": 0, "disagree": 3}}, "all methods": {"on_each_member's_sign": {"agree": 3, "disagree": 0}, "on_each_pair's_order": {"agree": 0, "disagree": 3}}, "HSE06-D3(BJ) against r²SCAN+rVV10": {"on_each_member's_sign": {"agree": 3, "disagree": 0}, "on_each_pair's_order": {"agree": 1, "disagree": 0, "too_close_to_tell": 2}, "mean_difference": 0.0733, "mean_absolute_difference_as_percent_of_the_mean_size": 3.2, "mean_absolute_difference_in_changes_between_members_as_percent_of_their_mean_size": 86.7}, "rev-vdW-DF2 against r²SCAN+rVV10": {"on_each_member's_sign": {"agree": 3, "disagree": 0}, "on_each_pair's_order": {"agree": 0, "disagree": 2, "too_close_to_tell": 1}, "mean_difference": -0.297, "mean_absolute_difference_as_percent_of_the_mean_size": 13.1, "mean_absolute_difference_in_changes_between_members_as_percent_of_their_mean_size": 140.0}, "RPBE against r²SCAN+rVV10": {"on_each_member's_sign": {"agree": 3, "disagree": 0}, "on_each_pair's_order": {"agree": 0, "disagree": 1, "too_close_to_tell": 2}, "mean_difference": -0.2, "mean_absolute_difference_as_percent_of_the_mean_size": 8.8, "mean_absolute_difference_in_changes_between_members_as_percent_of_their_mean_size": 200.0}}}, {"quantity": "the largest rise on the whole way from the reactants to the products, any desorption included, in eV", "methods_and_checks": ["Plane-wave PAW DFT on slabs in the DFT code, with no zero-point terms. A learned potential proposed the structures, r²SCAN+rVV10 converged them, and any other method is a single point on those. This sort of step missed our check against measurements. Against 6 measured barriers to the desorption of H₂ from Si, Ge and diamond, and of HCl and HBr from Ge, with zero-point terms added and the lowest of our mechanisms for each, r²SCAN+rVV10 was off by 0.33 eV on average (15% of their mean size), and too high in 4. On the same structures the error was 0.34 eV (15%) in HSE06-D3(BJ), 0.43 eV (19%) in rev-vdW-DF2, 0.49 eV (21%) in RPBE. Of 8 differences over 0.3 eV between those cases, r²SCAN+rVV10 had the right sign in 8, and was off by 0.63 eV (39%) on average. Most of the references rest on desorption peaks with an assumed prefactor, and are uncertain by about 15%. The largest misses, on diamond, are each for one mechanism. RPBE has no dispersion term, so can put a state that dispersion binds, as it does a large adsorbed molecule, far too high. The methods' agreement is therefore also counted without it."], "members": [{"member": "at facing atoms of two dimer rows (Ge–CH₃ and Ge–H)", "note": "Its own record lists a doubt. In one of its states a bare dimer is flat, and the methods disagree on what that costs.", "r²SCAN+rVV10": 2.21, "HSE06-D3(BJ)": 2.37, "rev-vdW-DF2": 1.97, "RPBE": 2.16}, {"member": "at neighbouring atoms of two dimers in one row (Ge–CH₃ and Ge–H)", "r²SCAN+rVV10": 2.36, "HSE06-D3(BJ)": 2.39, "rev-vdW-DF2": 1.93, "RPBE": 2.01}, {"member": "at the two atoms of one dimer (Ge–CH₃ and Ge–H)", "note": "Its own record lists a doubt.", "r²SCAN+rVV10": 2.23, "HSE06-D3(BJ)": 2.26, "rev-vdW-DF2": 2.01, "RPBE": 2.03}], "agreement": {"margin": 0.03, "all methods but RPBE": {"on_each_member's_sign": {"agree": 3, "disagree": 0}, "on_each_pair's_order": {"agree": 0, "disagree": 3}}, "all methods": {"on_each_member's_sign": {"agree": 3, "disagree": 0}, "on_each_pair's_order": {"agree": 0, "disagree": 3}}, "HSE06-D3(BJ) against r²SCAN+rVV10": {"on_each_member's_sign": {"agree": 3, "disagree": 0}, "on_each_pair's_order": {"agree": 1, "disagree": 0, "too_close_to_tell": 2}, "mean_difference": 0.0733, "mean_absolute_difference_as_percent_of_the_mean_size": 3.2, "mean_absolute_difference_in_changes_between_members_as_percent_of_their_mean_size": 86.7}, "rev-vdW-DF2 against r²SCAN+rVV10": {"on_each_member's_sign": {"agree": 3, "disagree": 0}, "on_each_pair's_order": {"agree": 0, "disagree": 2, "too_close_to_tell": 1}, "mean_difference": -0.297, "mean_absolute_difference_as_percent_of_the_mean_size": 13.1, "mean_absolute_difference_in_changes_between_members_as_percent_of_their_mean_size": 140.0}, "RPBE against r²SCAN+rVV10": {"on_each_member's_sign": {"agree": 3, "disagree": 0}, "on_each_pair's_order": {"agree": 0, "disagree": 1, "too_close_to_tell": 2}, "mean_difference": -0.2, "mean_absolute_difference_as_percent_of_the_mean_size": 8.8, "mean_absolute_difference_in_changes_between_members_as_percent_of_their_mean_size": 200.0}}}, {"quantity": "the reaction energy, in eV", "methods_and_checks": ["Plane-wave PAW DFT on slabs in the DFT code, with no zero-point terms. A learned potential proposed the structures, r²SCAN+rVV10 converged them, and any other method is a single point on those. This sort of step missed our check against measurements. Against 6 measured barriers to the desorption of H₂ from Si, Ge and diamond, and of HCl and HBr from Ge, with zero-point terms added and the lowest of our mechanisms for each, r²SCAN+rVV10 was off by 0.33 eV on average (15% of their mean size), and too high in 4. On the same structures the error was 0.34 eV (15%) in HSE06-D3(BJ), 0.43 eV (19%) in rev-vdW-DF2, 0.49 eV (21%) in RPBE. Of 8 differences over 0.3 eV between those cases, r²SCAN+rVV10 had the right sign in 8, and was off by 0.63 eV (39%) on average. Most of the references rest on desorption peaks with an assumed prefactor, and are uncertain by about 15%. The largest misses, on diamond, are each for one mechanism. RPBE has no dispersion term, so can put a state that dispersion binds, as it does a large adsorbed molecule, far too high. The methods' agreement is therefore also counted without it."], "members": [{"member": "at facing atoms of two dimer rows (Ge–CH₃ and Ge–H)", "note": "Its own record lists a doubt. In one of its states a bare dimer is flat, and the methods disagree on what that costs.", "r²SCAN+rVV10": 0.81, "HSE06-D3(BJ)": 0.73, "rev-vdW-DF2": 0.3, "RPBE": -0.05}, {"member": "at neighbouring atoms of two dimers in one row (Ge–CH₃ and Ge–H)", "r²SCAN+rVV10": 0.88, "HSE06-D3(BJ)": 0.81, "rev-vdW-DF2": 0.38, "RPBE": 0.04}, {"member": "at the two atoms of one dimer (Ge–CH₃ and Ge–H)", "note": "Its own record lists a doubt.", "r²SCAN+rVV10": 0.99, "HSE06-D3(BJ)": 0.98, "rev-vdW-DF2": 0.67, "RPBE": 0.31}], "agreement": {"margin": 0.03, "all methods but RPBE": {"on_each_member's_sign": {"agree": 3, "disagree": 0}, "on_each_pair's_order": {"agree": 3, "disagree": 0}}, "all methods": {"on_each_member's_sign": {"agree": 2, "disagree": 1}, "on_each_pair's_order": {"agree": 3, "disagree": 0}}, "HSE06-D3(BJ) against r²SCAN+rVV10": {"on_each_member's_sign": {"agree": 3, "disagree": 0}, "on_each_pair's_order": {"agree": 3, "disagree": 0}, "mean_difference": -0.0533, "mean_absolute_difference_as_percent_of_the_mean_size": 6.0, "mean_absolute_difference_in_changes_between_members_as_percent_of_their_mean_size": 38.9}, "rev-vdW-DF2 against r²SCAN+rVV10": {"on_each_member's_sign": {"agree": 3, "disagree": 0}, "on_each_pair's_order": {"agree": 3, "disagree": 0}, "mean_difference": -0.443, "mean_absolute_difference_as_percent_of_the_mean_size": 49.6, "mean_absolute_difference_in_changes_between_members_as_percent_of_their_mean_size": 105.6}, "RPBE against r²SCAN+rVV10": {"on_each_member's_sign": {"agree": 2, "disagree": 1}, "on_each_pair's_order": {"agree": 3, "disagree": 0}, "mean_difference": -0.793, "mean_absolute_difference_as_percent_of_the_mean_size": 88.8, "mean_absolute_difference_in_changes_between_members_as_percent_of_their_mean_size": 100.0}}}]}